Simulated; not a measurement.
{"formula": "Cu2ZnSnS4", "space_group": "P-42m", "property": "electronic permittivity and Born charges", "method": {"name": "HSE06 perturbation theory, with the ions held, on the structure from r²SCAN", "program": "dft", "known_error": "In our tests of HSE06 on 19 crystals without moments, the electronic permittivity was typically 2% from the measured one, and at worst 35% too low."}, "notes": ["The structure's stability wasn't tested in HSE06.", "The values leave out spin–orbit coupling.", "The remaining notes are on the crystal's structure and ground state.", "r²SCAN puts Cu's and Ag's filled d levels too high, so such a compound's gap is typically 0.6 to 1.1 eV too narrow, and can close."], "caution": "Some of these results are doubtful; see the notes after them.", "values": {"electronic_permittivity": null, "refractive_index": null, "principal_refractive_indices": null, "birefringence": null, "reflectance_below_the_gap": null, "electronic_polarisability_Å3_per_formula_unit": null, "electronic_permittivity_tensor": null, "born_charges_e": null}, "structure": {"cell": {"a": 5.405, "c": 5.426}, "sites": [["Cu", "2e", 0.5, 0, 0], ["Zn", "1b", 0.5, 0.5, 0.5], ["Sn", "1c", 0, 0, 0.5], ["S", "4n", 0.2578, 0.2578, 0.2345]], "relaxed_in": "r²SCAN", "starting_structure": "a calculated one from the Open Quantum Materials Database"}, "ground_state": {"method": "r²SCAN", "program": "dft", "energy_above_hull_meV_per_atom": 6, "magnetic_order": "none"}, "notes_on_the_results": {"notes": ["The numbers that follow are only as calculated, and are too unsure to count as results. The response to a field didn't converge with the k-points of our usual mesh, and no finer one was run.", "Electronic permittivity ε∞, with the ions held: 6.59 in the plane of a and b and 6.97 along c, with a mean of 6.71. Well below the gap and above the vibrations, the mean gives a refractive index of 2.591, and the birefringence is 0.073, with the higher index for a field along c.", "Born charges in e, as means over directions: Cu +0.79, Zn +2.08 (principal values +1.68, +2.27 and +2.27), Sn +3.19, S −1.71 (principal values −2.44, −1.54 and −1.16).", "Where the gap without exact exchange is narrow or closed, as it is here, HSE06's electronic permittivity can be far off."]}, "run_times": {"this_property": ["HSE06 single point (8 atoms, 48 k-points): 13 s on 16 vCPUs (AMD EPYC).", "HSE06 DFPT permittivity and Born charges with their ground state (8 atoms, 48 k-points): 6.7 min on 16 vCPUs (AMD EPYC).", "Together these used 1.8 vCPU-hours."]}}